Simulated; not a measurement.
{"formula": "Ca11Si4O18S", "space_group": "I4/mmm", "property": "shifts of the vibrations at Γ with pressure", "method": {"name": "harmonic modes at Γ, from force constants by perturbation theory in r²SCAN, in cells with 2% less and more volume, with the shape and atoms relaxed", "program": "The DFT code, with our own scripts for the modes and their slopes", "known_error": "In our tests on 14 insulators without moments, half of 62 measured slopes, all under 10 cm⁻¹ per GPa, were met within 0.4, and nine in ten within 1.1."}, "notes": ["A Grüneisen parameter is −d ln ν/d ln V, and a slope is that times the frequency over the bulk modulus, both at zero pressure and 0 K.", "A line whose frequency is imaginary or zero is given no shift.", "Under 50 cm⁻¹ neither a Grüneisen parameter nor a slope counts as a value, since a small error in the forces can change them much.", "In our tests, two codes' Grüneisen parameters differed by up to 0.15 for lines above 170 cm⁻¹, and mostly by up to 0.4 for those from 90 to 150, and none under 90 was compared. For a line near 90 cm⁻¹ that pressure softens fast, they were −5.9 and −4.4.", "Polar modes are taken at their transverse frequencies.", "A negative frequency is an imaginary one.", "The remaining notes are on the crystal's structure and ground state.", "A measured crystal that otherwise matches it is reported with a distortion to a lower symmetry, which the calculated one lacks.", "The gap in r²SCAN is typically 20 to 30% too narrow, by our tests."], "caution": "Some of these results are doubtful; see the notes after them.", "values": {"highest_mode_slope_cm-1_per_GPa": null, "highest_mode_gruneisen_parameter": null, "least_gruneisen_parameter_of_modes_from_50_cm-1": null, "modes": [{"frequency_cm-1": -62, "symmetry": "Eg", "allowed_in": "Raman", "gruneisen_parameter": null, "slope_cm-1_per_GPa": null, "kinetic_energy_and_motion": "O 51%, Ca 46%"}, {"frequency_cm-1": 48, "symmetry": "Eu", "allowed_in": "infrared", "gruneisen_parameter": null, "slope_cm-1_per_GPa": null, "kinetic_energy_and_motion": "Ca 56%, O 35%"}, {"frequency_cm-1": 49, "symmetry": "B2u", "allowed_in": "neither Raman nor infrared", "gruneisen_parameter": null, "slope_cm-1_per_GPa": null, "kinetic_energy_and_motion": "Ca 91%"}, {"frequency_cm-1": 61, "symmetry": "B1g", "allowed_in": "Raman", "gruneisen_parameter": null, "slope_cm-1_per_GPa": null, "kinetic_energy_and_motion": "Ca 100%"}, {"frequency_cm-1": 81, "symmetry": "A2u", "allowed_in": "infrared", "gruneisen_parameter": null, "slope_cm-1_per_GPa": null, "kinetic_energy_and_motion": "Ca 85%"}, {"frequency_cm-1": 88, "symmetry": "Eg", "allowed_in": "Raman", "gruneisen_parameter": null, "slope_cm-1_per_GPa": null, "kinetic_energy_and_motion": "Ca 70%, O 27%"}, {"frequency_cm-1": 116, "symmetry": "Eu", "allowed_in": "infrared", "gruneisen_parameter": null, "slope_cm-1_per_GPa": null, "kinetic_energy_and_motion": "O 46%, Ca 45%"}, {"frequency_cm-1": 127, "symmetry": "B1u", "allowed_in": "neither Raman nor infrared", "gruneisen_parameter": null, "slope_cm-1_per_GPa": null, "kinetic_energy_and_motion": "O 87%; turns SiO₄ groups"}, {"frequency_cm-1": 143, "symmetry": "A2u", "allowed_in": "infrared", "gruneisen_parameter": null, "slope_cm-1_per_GPa": null, "kinetic_energy_and_motion": "S 59%, Ca 41%"}, {"frequency_cm-1": 149, "symmetry": "A2g", "allowed_in": "neither Raman nor infrared", "gruneisen_parameter": null, "slope_cm-1_per_GPa": null, "kinetic_energy_and_motion": "Ca 80%, O 18%"}, {"frequency_cm-1": 157, "symmetry": "B2u", "allowed_in": "neither Raman nor infrared", "gruneisen_parameter": null, "slope_cm-1_per_GPa": null, "kinetic_energy_and_motion": "Ca 69%, O 31%"}, {"frequency_cm-1": 167, "symmetry": "Eg", "allowed_in": "Raman", "gruneisen_parameter": null, "slope_cm-1_per_GPa": null, "kinetic_energy_and_motion": "O 50%, Ca 41%"}, {"frequency_cm-1": 169, "symmetry": "Eu", "allowed_in": "infrared", "gruneisen_parameter": null, "slope_cm-1_per_GPa": null, "kinetic_energy_and_motion": "S 67%, O 19%"}, {"frequency_cm-1": 171, "symmetry": "B2g", "allowed_in": "Raman", "gruneisen_parameter": null, "slope_cm-1_per_GPa": null, "kinetic_energy_and_motion": "O 72%, Si 27%; shifts SiO₄ groups"}, {"frequency_cm-1": 178, "symmetry": "A1u", "allowed_in": "neither Raman nor infrared", "gruneisen_parameter": null, "slope_cm-1_per_GPa": null, "kinetic_energy_and_motion": "Ca 76%, O 24%"}, {"frequency_cm-1": 184, "symmetry": "Eu", "allowed_in": "infrared", "gruneisen_parameter": null, "slope_cm-1_per_GPa": null, "kinetic_energy_and_motion": "Ca 77%"}, {"frequency_cm-1": 190, "symmetry": "A2u", "allowed_in": "infrared", "gruneisen_parameter": null, "slope_cm-1_per_GPa": null, "kinetic_energy_and_motion": "Ca 67%, S 17%"}, {"frequency_cm-1": 195, "symmetry": "B1g", "allowed_in": "Raman", "gruneisen_parameter": null, "slope_cm-1_per_GPa": null, "kinetic_energy_and_motion": "Ca 50%, O 43%"}, {"frequency_cm-1": 196, "symmetry": "Eg", "allowed_in": "Raman", "gruneisen_parameter": null, "slope_cm-1_per_GPa": null, "kinetic_energy_and_motion": "O 68%, Ca 30%"}, {"frequency_cm-1": 197, "symmetry": "Eu", "allowed_in": "infrared", "gruneisen_parameter": null, "slope_cm-1_per_GPa": null, "kinetic_energy_and_motion": "Ca 82%"}, {"frequency_cm-1": 203, "symmetry": "A1g", "allowed_in": "Raman", "gruneisen_parameter": null, "slope_cm-1_per_GPa": null, "kinetic_energy_and_motion": "Ca 95%"}, {"frequency_cm-1": 204, "symmetry": "B1u", "allowed_in": "neither Raman nor infrared", "gruneisen_parameter": null, "slope_cm-1_per_GPa": null, "kinetic_energy_and_motion": "O 68%, Si 30%; shifts SiO₄ groups"}, {"frequency_cm-1": 220, "symmetry": "A2u", "allowed_in": "infrared", "gruneisen_parameter": null, "slope_cm-1_per_GPa": null, "kinetic_energy_and_motion": "O 54%, Ca 32%"}, {"frequency_cm-1": 226, "symmetry": "Eu", "allowed_in": "infrared", "gruneisen_parameter": null, "slope_cm-1_per_GPa": null, "kinetic_energy_and_motion": "Ca 62%, O 30%"}, {"frequency_cm-1": 229, "symmetry": "A2g", "allowed_in": "neither Raman nor infrared", "gruneisen_parameter": null, "slope_cm-1_per_GPa": null, "kinetic_energy_and_motion": "O 92%; turns SiO₄ groups"}, {"frequency_cm-1": 229, "symmetry": "B1u", "allowed_in": "neither Raman nor infrared", "gruneisen_parameter": null, "slope_cm-1_per_GPa": null, "kinetic_energy_and_motion": "Ca 85%"}, {"frequency_cm-1": 234, "symmetry": "A1g", "allowed_in": "Raman", "gruneisen_parameter": null, "slope_cm-1_per_GPa": null, "kinetic_energy_and_motion": "O 50%, Si 32%, Ca 18%; shifts SiO₄ groups"}, {"frequency_cm-1": 254, "symmetry": "A2u", "allowed_in": "infrared", "gruneisen_parameter": null, "slope_cm-1_per_GPa": null, "kinetic_energy_and_motion": "O 69%, Ca 25%; turns SiO₄ groups"}, {"frequency_cm-1": 259, "symmetry": "B1g", "allowed_in": "Raman", "gruneisen_parameter": null, "slope_cm-1_per_GPa": null, "kinetic_energy_and_motion": "O 76%, Si 20%"}, {"frequency_cm-1": 259, "symmetry": "Eg", "allowed_in": "Raman", "gruneisen_parameter": null, "slope_cm-1_per_GPa": null, "kinetic_energy_and_motion": "Ca 50%, O 46%"}, {"frequency_cm-1": 260, "symmetry": "Eu", "allowed_in": "infrared", "gruneisen_parameter": null, "slope_cm-1_per_GPa": null, "kinetic_energy_and_motion": "O 48%, Ca 37%"}, {"frequency_cm-1": 260, "symmetry": "A2g", "allowed_in": "neither Raman nor infrared", "gruneisen_parameter": null, "slope_cm-1_per_GPa": null, "kinetic_energy_and_motion": "O 58%, Si 25%, Ca 17%; shifts SiO₄ groups"}, {"frequency_cm-1": 269, "symmetry": "A1u", "allowed_in": "neither Raman nor infrared", "gruneisen_parameter": null, "slope_cm-1_per_GPa": null, "kinetic_energy_and_motion": "O 81%, Ca 19%; turns SiO₄ groups"}, {"frequency_cm-1": 275, "symmetry": "Eu", "allowed_in": "infrared", "gruneisen_parameter": null, "slope_cm-1_per_GPa": null, "kinetic_energy_and_motion": "O 56%, Ca 38%"}, {"frequency_cm-1": 281, "symmetry": "Eg", "allowed_in": "Raman", "gruneisen_parameter": null, "slope_cm-1_per_GPa": null, "kinetic_energy_and_motion": "O 47%, Ca 41%"}, {"frequency_cm-1": 291, "symmetry": "A1g", "allowed_in": "Raman", "gruneisen_parameter": null, "slope_cm-1_per_GPa": null, "kinetic_energy_and_motion": "Ca 71%, O 26%"}, {"frequency_cm-1": 293, "symmetry": "B2g", "allowed_in": "Raman", "gruneisen_parameter": null, "slope_cm-1_per_GPa": null, "kinetic_energy_and_motion": "Ca 92%"}, {"frequency_cm-1": 314, "symmetry": "Eg", "allowed_in": "Raman", "gruneisen_parameter": null, "slope_cm-1_per_GPa": null, "kinetic_energy_and_motion": "O 82%; turns SiO₄ groups"}, {"frequency_cm-1": 315, "symmetry": "B2u", "allowed_in": "neither Raman nor infrared", "gruneisen_parameter": null, "slope_cm-1_per_GPa": null, "kinetic_energy_and_motion": "O 53%, Ca 47%"}, {"frequency_cm-1": 316, "symmetry": "A2u", "allowed_in": "infrared", "gruneisen_parameter": null, "slope_cm-1_per_GPa": null, "kinetic_energy_and_motion": "Ca 77%, O 20%"}, {"frequency_cm-1": 322, "symmetry": "Eu", "allowed_in": "infrared", "gruneisen_parameter": null, "slope_cm-1_per_GPa": null, "kinetic_energy_and_motion": "O 45%, Ca 39%, Si 15%"}, {"frequency_cm-1": 341, "symmetry": "Eu", "allowed_in": "infrared", "gruneisen_parameter": null, "slope_cm-1_per_GPa": null, "kinetic_energy_and_motion": "Ca 75%, O 21%"}, {"frequency_cm-1": 353, "symmetry": "B1g", "allowed_in": "Raman", "gruneisen_parameter": null, "slope_cm-1_per_GPa": null, "kinetic_energy_and_motion": "Ca 44%, O 43%"}, {"frequency_cm-1": 366, "symmetry": "B2u", "allowed_in": "neither Raman nor infrared", "gruneisen_parameter": null, "slope_cm-1_per_GPa": null, "kinetic_energy_and_motion": "Ca 82%, O 18%"}, {"frequency_cm-1": 373, "symmetry": "B2g", "allowed_in": "Raman", "gruneisen_parameter": null, "slope_cm-1_per_GPa": null, "kinetic_energy_and_motion": "O 94%; bends SiO₄ groups"}, {"frequency_cm-1": 384, "symmetry": "Eu", "allowed_in": "infrared", "gruneisen_parameter": null, "slope_cm-1_per_GPa": null, "kinetic_energy_and_motion": "O 85%; bends SiO₄ groups"}, {"frequency_cm-1": 412, "symmetry": "A1u", "allowed_in": "neither Raman nor infrared", "gruneisen_parameter": null, "slope_cm-1_per_GPa": null, "kinetic_energy_and_motion": "O 95%; bends SiO₄ groups"}, {"frequency_cm-1": 428, "symmetry": "A1g", "allowed_in": "Raman", "gruneisen_parameter": null, "slope_cm-1_per_GPa": null, "kinetic_energy_and_motion": "O 88%; bends SiO₄ groups"}, {"frequency_cm-1": 433, "symmetry": "Eg", "allowed_in": "Raman", "gruneisen_parameter": null, "slope_cm-1_per_GPa": null, "kinetic_energy_and_motion": "O 95%; bends SiO₄ groups"}, {"frequency_cm-1": 488, "symmetry": "B1u", "allowed_in": "neither Raman nor infrared", "gruneisen_parameter": null, "slope_cm-1_per_GPa": null, "kinetic_energy_and_motion": "O 72%, Si 26%; bends SiO₄ groups"}, {"frequency_cm-1": 491, "symmetry": "A2u", "allowed_in": "infrared", "gruneisen_parameter": null, "slope_cm-1_per_GPa": null, "kinetic_energy_and_motion": "O 67%, Si 27%; bends SiO₄ groups"}, {"frequency_cm-1": 500, "symmetry": "B2u", "allowed_in": "neither Raman nor infrared", "gruneisen_parameter": null, "slope_cm-1_per_GPa": null, "kinetic_energy_and_motion": "O 89%; bends SiO₄ groups"}, {"frequency_cm-1": 508, "symmetry": "B2g", "allowed_in": "Raman", "gruneisen_parameter": null, "slope_cm-1_per_GPa": null, "kinetic_energy_and_motion": "O 71%, Si 29%; bends SiO₄ groups"}, {"frequency_cm-1": 513, "symmetry": "Eu", "allowed_in": "infrared", "gruneisen_parameter": null, "slope_cm-1_per_GPa": null, "kinetic_energy_and_motion": "O 66%, Si 27%; bends SiO₄ groups"}, {"frequency_cm-1": 515, "symmetry": "A2g", "allowed_in": "neither Raman nor infrared", "gruneisen_parameter": null, "slope_cm-1_per_GPa": null, "kinetic_energy_and_motion": "O 76%, Si 21%; bends SiO₄ groups"}, {"frequency_cm-1": 528, "symmetry": "A2u", "allowed_in": "infrared", "gruneisen_parameter": null, "slope_cm-1_per_GPa": null, "kinetic_energy_and_motion": "O 81%, Ca 17%"}, {"frequency_cm-1": 530, "symmetry": "Eg", "allowed_in": "Raman", "gruneisen_parameter": null, "slope_cm-1_per_GPa": null, "kinetic_energy_and_motion": "O 80%, Si 16%; bends SiO₄ groups"}, {"frequency_cm-1": 551, "symmetry": "B1g", "allowed_in": "Raman", "gruneisen_parameter": null, "slope_cm-1_per_GPa": null, "kinetic_energy_and_motion": "O 80%, Si 19%; bends SiO₄ groups"}, {"frequency_cm-1": 552, "symmetry": "Eu", "allowed_in": "infrared", "gruneisen_parameter": null, "slope_cm-1_per_GPa": null, "kinetic_energy_and_motion": "O 80%, Si 17%; bends SiO₄ groups"}, {"frequency_cm-1": 555, "symmetry": "A1g", "allowed_in": "Raman", "gruneisen_parameter": null, "slope_cm-1_per_GPa": null, "kinetic_energy_and_motion": "O 75%, Si 21%; bends SiO₄ groups"}, {"frequency_cm-1": 582, "symmetry": "B1g", "allowed_in": "Raman", "gruneisen_parameter": null, "slope_cm-1_per_GPa": null, "kinetic_energy_and_motion": "O 97%"}, {"frequency_cm-1": 852, "symmetry": "B2g", "allowed_in": "Raman", "gruneisen_parameter": null, "slope_cm-1_per_GPa": null, "kinetic_energy_and_motion": "O 97%; stretches Si–O symmetrically"}, {"frequency_cm-1": 857, "symmetry": "Eu", "allowed_in": "infrared", "gruneisen_parameter": null, "slope_cm-1_per_GPa": null, "kinetic_energy_and_motion": "O 99%; stretches Si–O symmetrically"}, {"frequency_cm-1": 859, "symmetry": "A1g", "allowed_in": "Raman", "gruneisen_parameter": null, "slope_cm-1_per_GPa": null, "kinetic_energy_and_motion": "O 97%; stretches Si–O symmetrically"}, {"frequency_cm-1": 869, "symmetry": "B1u", "allowed_in": "neither Raman nor infrared", "gruneisen_parameter": null, "slope_cm-1_per_GPa": null, "kinetic_energy_and_motion": "O 57%, Si 43%; stretches Si–O antisymmetrically"}, {"frequency_cm-1": 897, "symmetry": "B2g", "allowed_in": "Raman", "gruneisen_parameter": null, "slope_cm-1_per_GPa": null, "kinetic_energy_and_motion": "O 58%, Si 42%; stretches Si–O antisymmetrically"}, {"frequency_cm-1": 904, "symmetry": "Eg", "allowed_in": "Raman", "gruneisen_parameter": null, "slope_cm-1_per_GPa": null, "kinetic_energy_and_motion": "O 55%, Si 45%; stretches Si–O antisymmetrically"}, {"frequency_cm-1": 906, "symmetry": "Eu", "allowed_in": "infrared", "gruneisen_parameter": null, "slope_cm-1_per_GPa": null, "kinetic_energy_and_motion": "O 55%, Si 45%; stretches Si–O antisymmetrically"}, {"frequency_cm-1": 911, "symmetry": "A2g", "allowed_in": "neither Raman nor infrared", "gruneisen_parameter": null, "slope_cm-1_per_GPa": null, "kinetic_energy_and_motion": "O 56%, Si 44%; stretches Si–O antisymmetrically"}, {"frequency_cm-1": 912, "symmetry": "A2u", "allowed_in": "infrared", "gruneisen_parameter": null, "slope_cm-1_per_GPa": null, "kinetic_energy_and_motion": "O 58%, Si 41%; stretches Si–O antisymmetrically"}, {"frequency_cm-1": 939, "symmetry": "A1g", "allowed_in": "Raman", "gruneisen_parameter": null, "slope_cm-1_per_GPa": null, "kinetic_energy_and_motion": "O 61%, Si 39%; stretches Si–O antisymmetrically"}, {"frequency_cm-1": 951, "symmetry": "Eu", "allowed_in": "infrared", "gruneisen_parameter": null, "slope_cm-1_per_GPa": null, "kinetic_energy_and_motion": "O 58%, Si 42%; stretches Si–O antisymmetrically"}, {"frequency_cm-1": 969, "symmetry": "B1g", "allowed_in": "Raman", "gruneisen_parameter": null, "slope_cm-1_per_GPa": null, "kinetic_energy_and_motion": "O 60%, Si 40%; stretches Si–O antisymmetrically"}], "bulk_modulus_GPa": 109, "percent_change_of_axes_for_1_percent_of_volume": {"a": 0.35, "c": 0.3}}, "structure": {"cell": {"a": 10.425, "c": 8.829}, "sites": [["Ca", "2a", 0, 0, 0], ["Ca", "4c", 0, 0.5, 0], ["Ca", "16n", 0, 0.2492, 0.3011], ["Si", "8h", 0.2107, 0.2107, 0], ["O", "4d", 0, 0.5, 0.25], ["O", "16l", 0.1813, 0.3642, 0], ["O", "16m", 0.1446, 0.1446, 0.149], ["S", "2b", 0, 0, 0.5]], "relaxed_in": "r²SCAN", "starting_structure": "a measured one from the Crystallography Open Database"}, "ground_state": {"method": "r²SCAN", "program": "dft", "energy_above_hull_meV_per_atom": 21, "magnetic_order": "none"}, "notes_on_the_results": {"notes": ["The line at 48 cm⁻¹ would turn imaginary within the range of volume, so its slope holds only close to the relaxed crystal.", "An imaginary frequency means that in r²SCAN the crystal would distort along that vibration. Moving the atoms along the vibration at 62i cm⁻¹ would lower the space group to C2/m, or further, depending on how its components are combined.", "No shift counts as a value, since the structure is unstable as calculated.", "Its harmonic spectrum, by frozen waves, has a mode of 62i cm⁻¹ at Γ, so the crystal may distort at 0 K, and all of this is for the undistorted structure.", "The remaining notes are on the crystal's structure and ground state.", "The crystal's relaxation began in space group I-4m2 with 34 atoms in the primitive cell, and ended within 0.03 Å of the higher symmetry of space group I4/mmm."]}, "run_times": {"this_property": ["r²SCAN relaxation in a fixed cell, 5 runs (34 atoms, 5×5×5 k-mesh): from 12 s (1 step) to 27 s (5 steps) on 16 vCPUs (AMD EPYC), summing to 93 s.", "r²SCAN DFPT Γ-point phonons with their ground state, 3 runs (34 atoms, 3×3×3 k-mesh): 46 to 67 s each on 16 vCPUs (AMD EPYC), summing to 2.9 min.", "Together these used 71 vCPU-minutes."]}}